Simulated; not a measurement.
{"formula": "PbTiO3", "space_group": "P4mm", "property": "a dopant's or impurity's charge states, levels and formation energy", "of": {"defect": "Cd on Pb's site"}, "series": ["Guests on Pb's site in PbTiO3 (P4mm)", "Cd on Pb's site in different crystals"], "results": {"r²SCAN": {"method": {"name": "r²SCAN supercell at one k-point, searched from several starting structures in PBEsol, corrected for its size, and set against HSE06's band edges, with the energies of the states that are stable or nearly so from a larger supercell of 115 atoms", "program": "VASP 6.6.1 for the supercells and the alignment of the band edges, and our DFT code for the host's permittivities, gap in HSE06 and competing phases, with our own scripts for the search, the relaxations and the size correction", "known_error": "As it's run here, against 16 measured levels of s and p elements on a site (12 in Si or Ge), this method was 0.09 eV off on average, or 7% of the gap (34% at worst), where guessing mid-gap is 31% off. That passed our mark. It gave no value for 2 more. The tests of the method as it's run here weren't blind: the calculation, and our rules for which values count, were refined after results on those cases had been seen, though nothing was fitted to them. Formation energies were checked only for 8 interstitial 3d metals in Si, and were 0.43 eV (16%) from measured ones on average, and mostly too low.", "formation_energies": "They are VASP's, all lowered by 0.06 eV, which is our DFT code's difference from it on single points at a charge of 0, each with its own elements. That is because VASP's PAW files here are lighter."}, "values": {"host_band_gap_in_HSE06_eV": 3.06, "stable_charges": [0], "transition_levels": [], "formation_energy_with_fermi_level_at_valence_band_top_eV": {"0": 0.6}, "formation_energy_with_fermi_level_in_mid_gap_eV": 0.6, "growth_for_these_energies": {"favours_the_defect": "most", "chemical_potentials_from_elements_at_0_K_eV": {"Cd": -1.62, "Pb": -1.59}, "in_equilibrium_with": ["solid CdTiO₃ from the Materials Project"]}}, "bader_charges": {"method": "Bader's partition of r²SCAN's density in our DFT code, on VASP's structures and spins, in units of e. They are usually much smaller than formal charges.", "by_the_cell's_charge": {"0": {"guest": 1.38, "atom_that_it_replaces": 1.43, "nearest_neighbours": [{"element": "O", "count": 8, "mean_charge": -1.22, "in_the_perfect_crystal": -1.22}]}}}, "second_code": {"method": "Our DFT code repeated the stable states in r²SCAN as single points on VASP's structures and spins, with its own PAW files and its own energies of the elements. It then searched each for a lower electronic state, with the spin free and the atoms held. The structures, the band edges, any change in a larger supercell and any hydrogen-like estimate are taken from the first calculation, so those aren't checked.", "formation_energy_from_the_elements_in_mid_gap": {"VASP_eV": 0.64, "dft_eV": 0.58, "difference_as_percent": -9.4}, "search_by_charge": {"0": "It found no state more than 0.05 eV lower."}}}, "HSE06": {"method": {"name": "HSE06 supercell at one k-point, with the atoms relaxed from where r²SCAN left them after a search in PBEsol, and corrected for its size, with r²SCAN's changes of energy in a larger supercell of 115 atoms", "program": "Our DFT code, after the semilocal runs in VASP 6.6.1, with our own scripts for the search, the relaxations and the size correction", "known_error": "As it's run here, against 18 measured levels of s and p elements on a site (13 in Si or Ge), this method was 0.08 eV off on average, or 9% of the gap (36% at worst), and mostly too high, where guessing mid-gap is 32% off. That passed our mark. The tests of the method as it's run here weren't blind: the calculation, and our rules for which values count, were refined after results on those cases had been seen, though nothing was fitted to them."}, "values": {"host_band_gap_eV": 3.12, "stable_charges": [0], "transition_levels": []}}, "DD-RSH-CAM": {"method": {"name": "DD-RSH-CAM supercell at one k-point, with the atoms relaxed from where r²SCAN left them after a search in PBEsol, and corrected for its size, with r²SCAN's changes of energy in a larger supercell of 115 atoms", "program": "Our DFT code, after the semilocal runs in VASP 6.6.1, with our own scripts for the search, the relaxations and the size correction", "known_error": "As it's run here, against 16 measured levels of s and p elements on a site (13 in Si or Ge), this method was 0.10 eV off on average, or 10% of the gap (42% at worst), and mostly too high, where guessing mid-gap is 31% off. That passed our mark. It gave no value for 2 more. The tests of the method as it's run here weren't blind: the calculation, and our rules for which values count, were refined after results on those cases had been seen, though nothing was fitted to them."}, "values": {"host_band_gap_eV": 3.86, "stable_charges": [0], "transition_levels": []}}}, "agreement": "The functionals r²SCAN, HSE06 and DD-RSH-CAM agree that this defect stays neutral, with no donor or acceptor level. These results aren't independent: the hybrids start from r²SCAN's structures and spins, or from each other's, and try no other charge, and r²SCAN takes HSE06's band edges.", "formation_energy_from_the_elements_in_mid_gap": {"about": "The guest comes from its element at 0 K, and any atom that it replaces returns to its own, so no compound limits their chemical potentials. The Fermi level is in the middle of HSE06's gap, and each method has its own lowest charge there. The elements have r²SCAN's structures and magnetic orders in each method, but for weak moments and moves worth under 0.05 eV, and any change that r²SCAN found in a larger supercell is added in each. Unless it's noted otherwise, the r²SCAN and rev-vdW-DF2 values are VASP's, shifted by our DFT code's difference from it on single points in r²SCAN. The HSE06 value comes from the same code and supercells as its levels, with no dispersion forces. The rev-vdW-DF2 value comes from single points in VASP on r²SCAN's structures and spins, at each charge within 0.5 eV of the lowest in r²SCAN. HSE06's and rev-vdW-DF2's formation energies haven't been checked against measurements.", "r²SCAN": {"program": "VASP, shifted towards our DFT code", "charge": 0, "energy_eV": 0.58}, "HSE06": {"program": "our DFT code", "charge": 0, "energy_eV": 0.51, "by_charge_with_fermi_level_at_valence_band_top_eV": {"0": 0.51}}, "rev-vdW-DF2": {"program": "VASP, shifted towards our DFT code", "charge": 0, "energy_eV": 0.81}, "agreement": {"on_the_sign": "they agree", "spread_eV": 0.3, "spread_as_percent_of_the_mean_size": 47}}, "explaining_quantities": {"about": "These are for the first supercell, and the charges that came out stable, except those whose energy is only an estimate. Each functional relaxes from the last one's structure, and stops once it's predicted to gain under 8 meV more (16 in r²SCAN, after its first step), so distances may be a few hundredths of an Å off its own minimum, or still the last one's. One k-point can split bonds that should be equal, by as much as 6% for a soft centre in a narrow gap, and so a splitting of that size doesn't show a real distortion. A guest's move off its site may be false too. Orbitals are Kohn–Sham ones at the supercell's one k-point, which misses the band edges, and count from that functional's own valence-band top with no correction for the cell's charge, so they aren't transition levels. The nearest atoms needn't all be bonded.", "host_band_edges_on_r²SCAN's_structure_with_the_mean_potentials_aligned": {"r²SCAN": {"valence_band_top_eV": 0.0, "conduction_band_bottom_eV": 2.14}, "HSE06": {"valence_band_top_eV": -0.37, "conduction_band_bottom_eV": 2.69}}, "host_static_permittivity_in_r²SCAN_principal_values": [16.8, 52.2, 52.2], "r²SCAN": {"moments_and_shares": "within VASP's atomic spheres", "nearest_atoms_of_the_replaced_atom_Å": {"O": [2.48, 2.49, 2.49, 2.49, 2.8, 2.8, 2.81, 2.81]}, "by_charge": {"0": {"no_atom_moved_in_this_functional": true, "nearest_atoms_Å": {"O": [2.41, 2.42, 2.42, 2.42, 2.59, 2.64, 2.65, 2.65]}, "guest_off_its_site_Å": 0.18, "largest_move_of_a_host_atom_Å": 0.26, "the_cell's_moment_μB": 0, "highest_filled_orbital": {"eV": -0.57, "percent_on_the_guest": 0}, "lowest_empty_orbital": {"eV": 2.11, "percent_on_the_guest": 0}}}}, "HSE06": {"moments_and_shares": "Hirshfeld's and Voronoi's, in our DFT code", "nearest_atoms_of_the_replaced_atom_Å": {"O": [2.46, 2.46, 2.46, 2.46, 2.82, 2.82, 2.82, 2.82]}, "by_charge": {"0": {"nearest_atoms_Å": {"O": [2.37, 2.38, 2.38, 2.38, 2.61, 2.66, 2.67, 2.67]}, "guest_off_its_site_Å": 0.18, "largest_move_of_a_host_atom_Å": 0.27, "the_cell's_moment_μB": 0, "highest_filled_orbital": {"eV": -0.6, "percent_on_the_guest": 0}, "lowest_empty_orbital": {"eV": 3.13, "percent_on_the_guest": 0}}}}, "DD-RSH-CAM": {"moments_and_shares": "Hirshfeld's and Voronoi's, in our DFT code", "nearest_atoms_of_the_replaced_atom_Å": {"O": [2.45, 2.45, 2.45, 2.45, 2.83, 2.83, 2.83, 2.83]}, "by_charge": {"0": {"nearest_atoms_Å": {"O": [2.36, 2.37, 2.37, 2.37, 2.62, 2.67, 2.68, 2.68]}, "guest_off_its_site_Å": 0.18, "largest_move_of_a_host_atom_Å": 0.27, "the_cell's_moment_μB": 0, "highest_filled_orbital": {"eV": -0.59, "percent_on_the_guest": 0}, "lowest_empty_orbital": {"eV": 3.88, "percent_on_the_guest": 0}}}}}, "structure": {"host": {"relaxed_in": "r²SCAN", "relaxed_by": "our DFT code", "cell": {"a": 3.842, "c": 4.483}, "sites": [["Pb", "1a", 0, 0, 0], ["Ti", "1b", 0.5, 0.5, 0.4515], ["O", "1b", 0.5, 0.5, 0.8398], ["O", "2c", 0.5, 0, 0.3487]], "starting_structure": "a measured one from the Crystallography Open Database"}, "defect_in_r²SCAN": {"supercell_vectors_Å": [[7.685, -3.842, 4.483], [3.842, 7.685, -4.483], [-3.842, 7.685, 4.483]], "the_16_nearest_atoms_from_the_guest_by_charge_Å": {"0": [["O", -1.92, 0.02, 1.46], ["O", 1.93, 0.0, 1.45], ["O", 0.01, -1.92, 1.47], ["O", 0.01, 1.94, 1.44], ["O", -1.71, -1.73, -0.9], ["O", -1.73, 1.78, -0.9], ["O", 1.78, -1.75, -0.88], ["O", 1.77, 1.77, -0.88], ["Ti", -1.9, -1.91, 1.89], ["Ti", 1.93, 1.93, 1.85], ["Ti", -1.9, 1.93, 1.88], ["Ti", 1.93, -1.9, 1.89], ["O", 1.93, 0.02, -3.16], ["O", 0.03, -1.9, -3.18], ["O", -1.89, 0.02, -3.18], ["O", 0.02, 1.93, -3.18]]}}}, "notes": {"on all the methods": ["Charges from +2 to −2 were calculated, in a supercell of 60 atoms whose images lie 9.7 Å apart. There, at one mean-value k-point, away from Γ, VASP relaxed 22 defect structures with PBEsol, and then, with r²SCAN, the best at each charge that the defect held. A relaxation stops, often at its first step in the second functional, once it is predicted to gain under 4 meV more in the first or 8 meV in the second (16 after its first step), and that gain is counted. One that runs out of steps may have up to 50 meV left. The size correction (after Kumagai and Oba) uses a static permittivity of 17 to 52 by axis. Of the structures in PBEsol, 4 began from random distortions, at a charge of 0. Where PBEsol left other forms near the best there, the lowest few were relaxed in r²SCAN too. That stage found no clearly lower state that is counted.", "An electron that might trap itself beside it wasn't sought.", "Only the nearest neighbours are listed, so longer bonds may be left out.", "Every value leaves out spin–orbit coupling, which in r²SCAN narrows the host's gap by 0.02 eV (1%).", "The host was relaxed with its symmetry kept. On a coarser k-mesh that both codes took, VASP's gap with the supercell's PAW files differs from our DFT code's in HSE06 by −0.065 eV (−2.1%), and in DD-RSH-CAM by −0.062 eV (−1.7%). The conduction-band bottom is set by our DFT code's gap, so depths below it from VASP's cells would change by as much against VASP's own.", "DD-RSH-CAM's share of exact exchange comes from the electronic permittivity in r²SCAN, and wasn't made self-consistent. Fitted to the screening in the random-phase approximation on r²SCAN's bands, its inverse range is 1.40 Å⁻¹.", "The search can still miss a lower structure. In 91 settled defects of a random sample, twelve further random starting structures at each charge that they held lowered the least energy at some Fermi level by over 0.1 eV in 11, in r²SCAN's first supercell. The median of those falls was 0.4 eV (17% of the gap), and the largest 1.9 eV. Counting unstable charges too, 27 of 424 states fell by over 0.1 eV. This record's values include no such further random structures.", "To scale any error here, 0.1 eV is 3.3% of this crystal's gap in HSE06. The tests and other runs of ours that the methods' notes cite mostly used earlier builds of the programs."], "on r²SCAN": ["Aligned by the mean electrostatic potential, HSE06's valence-band top lies 0.37 eV below r²SCAN's, and its conduction-band bottom 0.55 eV above r²SCAN's, whose gap is 2.14 eV with the supercell's settings. Unless it is said below, a deep level stays put while those edges move, so its depth changes by that edge's shift.", "With r²SCAN, VASP also relaxed the states that are stable or nearly so in a larger supercell, of 115 atoms whose images lie 12.2 Å apart, and corrected them likewise. That changed their energies by −0.07 eV at 0. The results include those changes, while the structures are the first cell's. Any other charge takes the change of the nearest one that was repeated. Counting from the valence-band top, the first cell alone gave no level in the gap.", "The defect is neutral at every Fermi level, with no level in the gap.", "At a charge of 0, it has 8 O at 2.41 to 2.65 Å, where Pb had 8 O at 2.48 to 2.81 Å.", "With the Fermi level at the valence-band top, the formation energy is 1.86 eV at a charge of +2. By these runs that charge is never stable, and in a larger cell the defect may not keep it.", "O₂ is taken as no richer than at 1000 K and 1 bar, and all else is at 0 K.", "In such a compound of Pb and Ti, HSE06's gap may be too wide as well as too narrow, and the levels' depths err with it. The edges' error also passes into the formation energies of charged states, and of those with a shallow or localised carrier.", "The chemical potentials rest on energies at 0 K in r²SCAN, by our DFT code, of the elements, the host and any competing phases, each relaxed within its symmetry and searched for lower magnetic states in small cells. Those phases were picked from lists of known and predicted crystals by earlier calculations and learned potentials' estimates, so one may have been missed. Unmeasured cells that seem to be only the host with a little of the guest weren't counted.", "The formation energy depends only on the difference between the two chemical potentials, and other pairs may give the same."], "on HSE06": ["Our DFT code then relaxed the perfect cell and two of the defect's structures in HSE06, on the same lattice. The perfect cell's atoms moved by up to 0.04 Å, which gained 0.22 eV, and the defect's structures were given the same moves beforehand. The valence-band top and the gap of 3.12 eV are HSE06's by our DFT code for the crystal's own cell, whose atoms were relaxed likewise, but on a k-mesh and with its symmetry kept. That widened the gap by 0.06 eV.", "At each structure's end our DFT code searched for a lower electronic state, with the net spin free. The atoms were held in that search, so it can miss a state that is lower only once they have moved. For the states that count it found none more than 0.03 eV lower.", "With r²SCAN, VASP also relaxed the states that are stable or nearly so in a larger supercell, of 115 atoms whose images lie 12.2 Å apart, and corrected them likewise. That changed their energies by −0.07 eV at 0. HSE06 wasn't run in that cell, and its energies at those charges are given the same changes. Any other charge takes the change of the nearest one that was repeated.", "The defect is neutral at every Fermi level, with no level found in the gap. No positive state was found to be stable in the gap (though the crossing (+2/0) lies only 0.45 eV inside the valence band). No negative state was found to be stable in the gap.", "Counting from the valence-band top, the study from r²SCAN's energies, in HSE06's gap of 3.06 eV on r²SCAN's structure, has no level in the gap.", "At a charge of 0, it has 8 O at 2.37 to 2.67 Å, where Pb had 8 O at 2.45 to 2.83 Å.", "The defect's own relaxation in HSE06 gained 0.07 eV at +2 and 0.01 eV at 0.", "In such a compound of Pb and Ti, HSE06's gap may be too wide as well as too narrow, and the levels' depths err with it."], "on DD-RSH-CAM": ["Our DFT code then relaxed the perfect cell and two of the defect's structures in DD-RSH-CAM, on the same lattice. The perfect cell's atoms moved by up to 0.05 Å, which gained 0.43 eV, and the defect's structures were given the same moves beforehand. The valence-band top and the gap of 3.86 eV are DD-RSH-CAM's by our DFT code for the crystal's own cell, whose atoms were relaxed likewise, but on a k-mesh and with its symmetry kept. That widened the gap by 0.10 eV. DD-RSH-CAM's share of exact exchange falls from 100% at short range to 17% at long range, which is the inverse of the crystal's electronic permittivity, and is half way between at 0.3 Å. Where a band edge is made of d levels whose shell isn't full, DD-RSH-CAM's gap can be far too wide: by 1 to 3 eV in the monoxides from MnO to NiO (Liu et al., 2020, J. Phys.: Condens. Matter 32, 015502). In our tests it is 0.7 eV too wide in TiO₂, whose shell is empty, and in LiCoO₂, whose cobalt has no moment, it is 6.5 eV where HSE06 gives 4.2.", "At each structure's end our DFT code searched for a lower electronic state, with the net spin free. The atoms were held in that search, so it can miss a state that is lower only once they have moved. For the states that count it found none more than 0.03 eV lower.", "With r²SCAN, VASP also relaxed the states that are stable or nearly so in a larger supercell, of 115 atoms whose images lie 12.2 Å apart, and corrected them likewise. That changed their energies by −0.07 eV at 0. DD-RSH-CAM wasn't run in that cell, and its energies at those charges are given the same changes. Any other charge takes the change of the nearest one that was repeated.", "The defect is neutral at every Fermi level, with no level found in the gap. No positive state was found to be stable in the gap (though the crossing (+2/0) lies only 0.18 eV inside the valence band). No negative state was found to be stable in the gap.", "Counting from the valence-band top, the study from r²SCAN's energies, in HSE06's gap of 3.1 eV, has no level in the gap.", "At a charge of 0, it has 8 O at 2.36 to 2.68 Å, where Pb had 8 O at 2.44 to 2.84 Å.", "At a charge of +2 it can rearrange, but the best such structure that was found misses being stable by 0.35 eV where it comes nearest: it has 6 O at 2.26 to 2.57 Å, where Pb had 8 O at 2.44 to 2.84 Å (of which 2 O are now 2.89 to 3.09 Å away), and lies 0.4 Å off the site, and one O atom has moved 1.3 Å off its site, and two O have formed a bond of 1.44 Å.", "The defect's own relaxation in DD-RSH-CAM gained 0.12 eV at +2 and 0.01 eV at 0."]}, "run_times": ["HSE06 single point, with a search for lower states, in our DFT code (60 atoms): 396 s on 8 vCPUs (AMD EPYC).", "HSE06 relaxation, with a search for lower states, in our DFT code, 3 runs (60 atoms): 192 to 960 s each on 8 vCPUs (AMD EPYC, Intel Xeon).", "HSE06 band edges of the host in our DFT code (5 atoms): 8 s on 16 vCPUs (AMD EPYC).", "HSE06 relaxation of the host's own cell in our DFT code (5 atoms): 46 s on 8 vCPUs (Intel Xeon).", "HSE06 band edges of the host in our DFT code (5 atoms): 23 s on 8 vCPUs (Intel Xeon).", "DD-RSH-CAM single point, with a search for lower states, in our DFT code (60 atoms): 433 s on 8 vCPUs (AMD EPYC).", "DD-RSH-CAM relaxation, with a search for lower states, in our DFT code, 3 runs (60 atoms): 430 to 674 s each on 8 vCPUs (AMD EPYC).", "DD-RSH-CAM band edges of the host in our DFT code (5 atoms): 13 s on 16 vCPUs (AMD EPYC).", "DD-RSH-CAM relaxation of the host's own cell in our DFT code (5 atoms): 74 s on 8 vCPUs (Intel Xeon).", "DD-RSH-CAM band edges of the host in our DFT code (5 atoms): 29 s on 8 vCPUs (AMD EPYC).", "HSE06 single point of a reference in our DFT code, 2 runs (1 to 2 atoms): 18 to 36 s each on 8 vCPUs (AMD EPYC).", "r²SCAN single point, with a search for lower states, in our DFT code, 2 runs (60 atoms): 54 to 57 s each on 8 vCPUs (Intel Xeon).", "r²SCAN single point of a reference in our DFT code, 2 runs (1 to 2 atoms): 3 to 4 s each on 8 vCPUs (AMD EPYC)."]}